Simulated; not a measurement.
{"formula": "NaPd2S3", "space_group": "P-3m1", "property": "band gap", "method": {"name": "HSE06, without phonons or spin–orbit coupling, but for the values that name the coupling", "program": "dft", "known_error": "In our tests on nine compounds of Pd, Pt or Ir without moments, none an oxide, fluoride or chloride, HSE06 missed the measured gap by 0.3 eV on average, either way."}, "structure": {"cell": {"a": 7, "c": 5.774}, "sites": [["Na", "2d", "1/3", "2/3", 0.4124], ["Pd", "1a", 0, 0, 0], ["Pd", "3e", 0.5, 0, 0], ["S", "6i", 0.1703, 0.8297, 0.7896]], "relaxed_in": "r²SCAN", "starting_structure": "a calculated one, made by putting other elements into a structure from the Materials Project or the Crystallography Open Database and relaxing it with the learned potential PET-OMat"}, "values": {"band_gap_eV": 1.39, "gap_type": "indirect", "valence_top_at": "K", "conduction_bottom_at": "L", "least_direct_gap_eV": 1.55, "least_direct_gap_at": "L", "band_gap_with_spin_orbit_eV": 1.36}, "ground_state": {"method": "r²SCAN", "program": "dft", "energy_above_hull_meV_per_atom": 25, "band_gap_eV": 0.95, "magnetic_order": "none"}, "notes_on_the_results": {"notes": ["The gap with spin–orbit coupling is HSE06's, less the 0.03 eV that the coupling takes from the gap in r²SCAN on this structure."]}, "run_times": {"this_property": ["HSE06 single point with band energies (12 atoms, 80 k-points, bands at 7 k-points): 20 s on 16 vCPUs (AMD EPYC).", "r²SCAN+SOC single point with band energies (12 atoms, 48 k-points, with a search for the band edges over many further k-points): 7 s on 16 vCPUs (AMD EPYC).", "Together these used 7.2 vCPU-minutes.", "Of these, the runs added for a study of the band edges with spin–orbit coupling (methods run: r²SCAN+SOC) used 1.9 vCPU-minutes.", "A calculation may also rest on runs that weren't added for it."]}}